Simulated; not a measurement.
{"reaction": "InMe2(NC4H8) → InMe2 + NC4H8", "what": "Loss of NC4H8 from dimethyl(pyrrolidino)indium as a radical, in the gas", "ligands": {"Me": "methyl", "NC4H8": "pyrrolidino"}, "about": "Each species is calculated as one uncharged molecule in vacuum, in its lowest form found, whatever its form in a real solid, liquid or vapour. Molecules are chosen to fill series, and some have never been made.", "series": ["Loss of NC4H8 from MMe2(NC4H8) as a radical, in the gas", "Loss of X from InMe2X as a radical, in the gas"], "method": {"program": "The DFT code, in Gaussian basis sets, with all electrons and scalar relativity (X2C).", "structures": "Shapes, conformers and spins were searched with the learned potential OrbMol-v2. The lowest few of each spin were then relaxed in PBE0-D3(BJ), which also gave the harmonic vibrations. That used x2c-TZVPPall on C and H, and the energies' basis on other atoms.", "energies": "Single points on those structures, each with a search for lower electronic states, in x2c-TZVPPall (quadruple zeta from K on) with added diffuse functions, and with no counterpoise correction. Open shells are unrestricted, and so is a singlet where that lowers it. Each species has the spin that is lowest in ωB97M-V, which is the main method. ωB97M(2) is a double hybrid.", "CCSD(T)": "On restricted Hartree–Fock orbitals, in x2c-TZVPPall, plus MP2's change on going to x2c-QZVPPall with added diffuse functions. Hf to Hg instead have cc-pwCVTZ-PP and cc-pwCVQZ-PP, with core potentials. The valence is correlated, with any shells just under it, and the rest is frozen. It isn't extrapolated to a complete basis.", "thermal_terms": "An ideal gas at 1 bar, of rigid rotors with PBE0-D3(BJ)'s unscaled harmonic vibrations. The entropy of modes under about 100 cm⁻¹ is damped by Grimme's formula. Only one conformer counts, so entropies and free energies of floppy molecules are rough. All the methods share these terms, and the spin–orbit shift.", "charges_and_bond_orders": "Intrinsic charges and spin populations come from the DFT code's own form of intrinsic atomic orbitals, and bond orders are Wiberg–Mayer indices in similar orbitals.", "spin_orbit_coupling": "Its shift is that of self-consistent two-component PBE0, in a triple-zeta basis with spin–orbit core potentials on heavy atoms. A light degenerate radical has its first-order lowering instead, and a free F, Cl or Br atom has its hydride's shift plus that lowering (an atom's from the DFT code's built-in PBE atom)."}, "check_against_measurements": "This reaction counts as unchecked, as the check had too few cases like it. On 36 measured main-group bond enthalpies (nearly all to H, halogens or alkyls, and none of them to Ga or In), ωB97M-V is off by a mean of 10 kJ/mol (3.1%), and passes the marks that were set beforehand.", "check_of_the_search": "Of 139 random reactions that were searched again, with 2.5 times the effort and other random starts, 0 of 263 species and 2 of 32 saddles came out over 4 kJ/mol lower. The largest fall in a barrier was 41 kJ/mol (13%). The reaction enthalpies moved by a mean of 0.1 kJ/mol (0.04%). That leaves out 1 whose repeat hadn't ended.", "products_less_reactants": {"enthalpy_at_298_K_kJ_per_mol": {"ωB97M-V": 257.9, "PBE0-D3(BJ)": 241.6, "r²SCAN-D4": 229.8, "ωB97M(2)": 267.1, "CCSD(T)": 266.5}, "agreement": "The 5 values agree on its sign. They span 37 kJ/mol, or 14% of ωB97M-V's.", "its_parts_kJ_per_mol": {"ωB97M-V electronic energy": 270.9, "spin–orbit shift": -0.2, "PBE0-D3(BJ) zero-point energy": -12.7, "heating to 298 K": 0.0}, "PBE0-D3(BJ)_entropy_at_298_K_J_per_mol_K": 179, "ωB97M-V_Gibbs_energy_at_1_bar_kJ_per_mol": {"298 K": 205, "500 K": 165, "700 K": 126}, "D3(BJ)_dispersion's_part_of_PBE0's_value_kJ_per_mol": 11.7}, "the_broken_bond_in_PBE0-D3(BJ)": {"ligand": "NC4H8", "distances_Å": {"In–N": 2.031}, "bond_order": 0.93, "relaxed_force_constant_N_per_m": 274, "ligand's_intrinsic_charge_e": -0.36, "ligand's_Bader_charge_e": -0.56, "electronic_energy_to_part_the_unrelaxed_fragments_kJ_per_mol": 276, "their_relaxation_afterwards_kJ_per_mol": {"the rest": -8, "the ligand": -15}}, "ceilings_on_the_rate": {"method": "A rough ceiling, as no path was searched: the equilibrium constant, times the rate at which the two products would rejoin if every collision of hard spheres 5 Å across did so, and at most kT/h. A barrier to rejoining, a change of spin or the need to line up makes the real rate lower, perhaps by powers of ten. It's the forward rate alone, in the high-pressure limit, so a small molecule at a reactor's pressure can be far slower, and a surface far faster. The rates aren't checked against measurements, and an error of 10 kJ/mol changes one 8-fold at 300 °C. The methods share their entropies, whose error can be tenfold too, and isn't in the spread.", "200 °C": {"log10_of_the_rate_per_s": {"ωB97M-V": -9.1, "PBE0-D3(BJ)": -7.3, "r²SCAN-D4": -6.0, "ωB97M(2)": -10.1, "CCSD(T)": -10.0}, "spread_across_methods_in_powers_of_ten": 4.1, "in_ωB97M-V": {"set_by": "the products' parting", "ΔH_kJ_per_mol": 257, "log10_of_the_prefactor_of_exp(−ΔH/RT)_per_s": 19.2}}, "300 °C": {"log10_of_the_rate_per_s": {"ωB97M-V": -4.0, "PBE0-D3(BJ)": -2.6, "r²SCAN-D4": -1.5, "ωB97M(2)": -4.9, "CCSD(T)": -4.8}, "spread_across_methods_in_powers_of_ten": 3.4, "in_ωB97M-V": {"set_by": "the products' parting", "ΔH_kJ_per_mol": 256, "log10_of_the_prefactor_of_exp(−ΔH/RT)_per_s": 19.3}}, "400 °C": {"log10_of_the_rate_per_s": {"ωB97M-V": -0.5, "PBE0-D3(BJ)": 0.8, "r²SCAN-D4": 1.7, "ωB97M(2)": -1.2, "CCSD(T)": -1.2}, "spread_across_methods_in_powers_of_ten": 2.9, "in_ωB97M-V": {"set_by": "the products' parting", "ΔH_kJ_per_mol": 254, "log10_of_the_prefactor_of_exp(−ΔH/RT)_per_s": 19.3}}}, "species": [{"species": "InMe2(NC4H8)", "name": "dimethyl(pyrrolidino)indium", "formula": "C6H14InN", "spin": "singlet", "starts_relaxed": {"by the learned potential": 24, "by DFT, until clearly higher": 1}, "in_PBE0-D3(BJ)": {"bonds_to_the_centre": [{"ligand": "Me", "count": 2, "distances_Å": {"In–C": 2.149}, "bond_order": 0.86, "relaxed_force_constant_N_per_m": 194, "ligand's_intrinsic_charge_e": -0.31}, {"ligand": "NC4H8", "count": 1, "distances_Å": {"In–N": 2.031}, "bond_order": 0.93, "relaxed_force_constant_N_per_m": 274, "ligand's_intrinsic_charge_e": -0.36}], "angles_degrees": {"C–In–C": [134], "C–In–N": [113]}, "centre's_charge_e": {"intrinsic": 0.97, "Bader": 1.32}, "dipole_moment_D": 0.75, "highest_filled_level_eV": -5.65, "orbital_gap_eV": 5.06, "zero_point_energy_kJ_per_mol": 496.7, "entropy_at_298_K_J_per_mol_K": 461, "strongest_harmonic_infrared_bands_[cm⁻¹,km/mol]": [[736, 73], [1028, 90], [2936, 225], [3080, 86], [3124, 64]], "atoms_Å": "In 0.000 0.000 0.000; C 0.840 0.558 1.897; H 1.266 1.559 1.829; H 1.640 -0.134 2.162; H 0.091 0.547 2.688; C -1.968 -0.554 -0.658; H -2.682 -0.558 0.164; H -1.939 -1.550 -1.103; H -2.311 0.147 -1.421; C 3.442 -0.879 -2.224; C 2.350 -1.293 -3.230; C 1.154 -0.393 -2.877; N 1.367 -0.012 -1.501; C 2.785 0.239 -1.399; H 3.707 -1.718 -1.578; H 4.357 -0.541 -2.714; H 2.087 -2.344 -3.102; H 2.666 -1.160 -4.267; H 0.191 -0.890 -3.015; H 1.160 0.491 -3.538; H 3.048 1.215 -1.840; H 3.120 0.255 -0.359"}}, {"species": "InMe2", "name": "dimethylindium", "formula": "C2H6In", "spin": "doublet", "⟨S²⟩_in_ωB97M-V": 0.754, "starts_relaxed": {"by the learned potential": 16, "by DFT, until clearly higher": 1}, "in_PBE0-D3(BJ)": {"bonds_to_the_centre": [{"ligand": "Me", "count": 2, "distances_Å": {"In–C": 2.196}, "bond_order": 0.87, "relaxed_force_constant_N_per_m": 154, "ligand's_intrinsic_charge_e": -0.31}], "angles_degrees": {"C–In–C": [118]}, "centre's_charge_e": {"intrinsic": 0.63, "Bader": 0.77}, "centre's_intrinsic_spin_population": 0.71, "dipole_moment_D": 0.25, "highest_filled_level_eV": -4.88, "orbital_gap_eV": 2.68, "zero_point_energy_kJ_per_mol": 181.3, "entropy_at_298_K_J_per_mol_K": 340, "strongest_harmonic_infrared_bands_[cm⁻¹,km/mol]": [[467, 48], [718, 47], [3043, 39], [3134, 24], [3164, 14]], "atoms_Å": "In 0.000 0.000 0.000; C 1.225 0.946 -1.559; H 1.843 1.720 -1.097; H 1.878 0.186 -1.992; H 0.613 1.384 -2.345; C 0.968 -0.555 1.892; H 0.259 -0.539 2.718; H 1.372 -1.564 1.794; H 1.788 0.138 2.093"}}, {"species": "NC4H8", "name": "the neutral radical of the pyrrolidino ligand", "formula": "C4H8N", "smiles": "C1CC[N]C1", "spin": "doublet", "⟨S²⟩_in_ωB97M-V": 0.754}], "run_times": ["search over shapes, conformers and spins, with the learned potential OrbMol-v2, 3 runs (9 to 22 atoms): 18 to 171 s each on 4 vCPUs (AMD EPYC).", "PBE0-D3(BJ) relaxations and vibrations, in the DFT code (22 atoms): 254 s on 8 vCPUs (AMD EPYC).", "single points in four functionals, with PBE0's charges and bond orders, in the DFT code (22 atoms): 185 s on 8 vCPUs (AMD EPYC).", "PBE0-D3(BJ) relaxations and vibrations, in the DFT code, 2 runs (9 to 13 atoms): 39 to 76 s each on 4 vCPUs (AMD EPYC).", "single points in four functionals, with PBE0's charges and bond orders, in the DFT code, 2 runs (9 to 13 atoms): 62 to 70 s each on 4 vCPUs (AMD EPYC).", "PBE0 single points without and with spin–orbit coupling, in the DFT code (22 atoms): 15 s on 8 vCPUs (AMD EPYC).", "CCSD(T) in a triple-zeta basis, and MP2 in a quadruple-zeta one, in the DFT code (22 atoms): 350 s on 32 vCPUs (Intel Xeon).", "PBE0 single points without and with spin–orbit coupling, in the DFT code, 2 runs (9 to 13 atoms): 22 to 30 s each on 4 vCPUs (AMD EPYC).", "CCSD(T) in a triple-zeta basis, and MP2 in a quadruple-zeta one, in the DFT code (9 atoms): 49 s on 8 vCPUs (AMD EPYC).", "CCSD(T) in a triple-zeta basis, and MP2 in a quadruple-zeta one, in the DFT code (13 atoms): 80 s on 16 vCPUs (AMD EPYC).", "PBE0-D3(BJ) single points of the two unrelaxed fragments, in the DFT code (9 atoms): 10 s on 8 vCPUs (AMD EPYC)."]}